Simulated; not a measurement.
{"formula": "Ca5FeO6", "space_group": "C2/m", "property": "relaxed structure and formation energy", "method": {"name": "r²SCAN+U (U = 2.5 eV on Fe)", "program": "dft", "known_error": "On oxides and halides with a U in our tests, it missed measured formation enthalpies by 0.03 eV per atom and volumes by 1% on average. Its competing phases and elements may have used one too. Put on one zero, their energies agreed within 0.13 meV per atom in nine of ten, but about one magnetic run in fifty ended in another state."}, "notes": ["A learned potential took the relaxation's first steps, and DFT finished it. No distortion of lower symmetry was looked for, except any that an order of spins or orbitals brings, so the crystal may be unstable against one.", "The hull is built from a list of measured and predicted phases of these elements, in the same method. Most of those were relaxed by a learned potential and then loosely by DFT, which in a few left the potential's cell as it was.", "The energies of the metals with a U, and of O₂, F₂ and Cl₂, each have a shift that is fitted to measured formation enthalpies.", "A label such as Ca1 counts that element's sites, in the structure's order.", "The formation energy is relative to fcc Ca, Fe's fitted energy and O₂'s fitted energy.", "Its gap is called direct or indirect in the zone of the magnetic cell, which is twice as large as the crystal's primitive cell and folds its bands.", "In our tests on oxides, the gap in r²SCAN with a U missed measured ones by 0.5 eV on average, and was about as often too wide as too narrow.", "r²SCAN+U can choose the wrong magnetic order, or give one to a crystal that really has none."], "caution": "Some of these results are doubtful; see the notes after them.", "structure": {"cell": {"a": 5.752, "b": 10.073, "c": 5.743, "beta": 108.51}, "sites": [["Ca", "2a", 0, 0, 0], ["Ca", "4g", 0, 0.335, 0], ["Ca", "4h", 0, 0.1695, 0.5], ["Fe", "2d", 0, 0.5, 0.5], ["O", "4i", 0.2674, 0, 0.7313], ["O", "8j", 0.2484, 0.1646, 0.2476]], "relaxed_in": "r²SCAN+U (U = 2.5 eV on Fe)", "before_relaxation": {"source": "a calculated one from the Alexandria database", "space_group": "C2/m", "cell": {"a": 5.81, "b": 10.165, "c": 5.802, "beta": 108.62}, "sites": [["Ca", "2a", 0, 0, 0], ["Ca", "4g", 0, 0.3351, 0], ["Ca", "4h", 0, 0.1691, 0.5], ["Fe", "2d", 0, 0.5, 0.5], ["O", "4i", 0.2657, 0, 0.7333], ["O", "8j", 0.249, 0.1645, 0.2481]]}}, "values": {"formation_energy_eV_per_atom": -2.957, "energy_above_hull_meV_per_atom": 34, "band_gap_eV": 2.93, "gap_is_direct": false, "least_direct_gap_eV": 2.96, "density_g_per_cm3": 3.71, "volume_Å3_per_atom": 13.15, "magnetic_order": "antiferromagnetic", "kind_of_order_is_decided_in_this_method": false, "net_moment_μB_per_formula_unit": 0.0, "dimensions_of_bonding": 3, "is_polar": false, "nearest_neighbours_Å": {"Fe–O": 2.16, "Ca–O": 2.33}, "neighbours": {"Ca1": "6 O (4 at 2.35 and 2 at 2.50 Å) [CaO₆ octahedron]", "Ca2": "6 O (2 at 2.33, 2 at 2.37 and 2 at 2.39 Å) [CaO₆ octahedron, angles 86 to 94°]", "Ca3": "6 O (2 at 2.34, 2 at 2.38 and 2 at 2.40 Å) [CaO₆ octahedron, angles 85 to 93°]", "Fe": "6 O (2 at 2.16 and 4 at 2.37 Å) [FeO₆ octahedron]", "O1": "1 Fe at 2.16 Å and 5 Ca (2 at 2.37, 2 at 2.40 and 1 at 2.50 Å)", "O2": "5 Ca at 2.33 to 2.39 Å and 1 Fe at 2.37 Å"}, "shortest_distances_of_other_pairs_Å": {"Ca–Ca": 3.3, "Ca–Fe": 3.32}, "lowest_mixture_of_other_formulas": [{"formula": "CaO", "space_group": "Fm-3m", "share_of_atoms": 0.722, "formation_energy_eV_per_atom": -3.293, "structure_is_from": "the Materials Project"}, {"formula": "Ca2Fe2O5", "space_group": "Pnma", "share_of_atoms": 0.25, "formation_energy_eV_per_atom": -2.452, "structure_is_from": "the Materials Project"}, {"formula": "Fe", "share_of_atoms": 0.028}], "energy_above_that_mixture_meV_per_atom": 34}, "notes_on_the_results": {"notes": ["The lowest orders that were compared lie within 1 meV per magnetic atom of each other, so in this method the crystal would order only below about 10 K, if at all, unless other pairs of spins couple more strongly.", "Through their 6 O, Ca1 and Ca2 each share edges with 10 Ca and 2 Fe, and corners with 4 Ca (Ca–O–Ca 172 to 180°) and 2 Fe. Through its 6 O, Ca3 shares edges with 9 Ca and 3 Fe, and corners with 6 Ca (Ca–O–Ca 172 to 180°). Through its 6 O, Fe shares edges with 12 Ca, and corners with 6 Ca.", "The lowest calculated mixture of competing phases rests on the fitted energy of Fe, with which that metal's compounds are usually off by 0.1 eV for each of its atoms, and seldom by over 0.3. Alloys and other metal-rich compounds of Fe are left out in r²SCAN+U, and one of them might lower the mixture.", "The magnetic order is undecided, since the lowest states are too close to rank with confidence.", "The gap depends on the order: in r²SCAN+U and on the same k-points, another state, with a net moment of 4.0 μB per formula unit, has a gap that is 0.25 eV narrower.", "Occupations of the d shells' natural orbitals, out of 1 for each spin, with U = 2.5 eV on Fe: Fe, majority 1.00 × 4, 0.99 and minority 0.98, 0.13, 0.07, 0.04 × 2.", "The electrons with a U may settle in several states, and this is the lowest that a search found in this cell."]}, "run_times": {"relaxation_and_ground_state": ["The learned potential PET-OMat, first guess at the structure, which DFT may not use (12 atoms): 9 s on 4 vCPUs (AMD EPYC).", "r²SCAN+U single point, 10 runs: from 8 s (12 atoms, 4×4×4 k-mesh, light settings) to 22 s (24 atoms, 32 k-points, spin-polarised, light settings) on 4 vCPUs (AMD EPYC), summing to 2.8 min.", "r²SCAN+U single point, 4 runs (spin-polarised): from 10 s (24 atoms, 32 k-points, light settings) to 21 s (24 atoms, 147 k-points) on 16 vCPUs (AMD EPYC), summing to 61 s.", "r²SCAN+U search for the lowest filling of the orbitals, 2 runs (spin-polarised, light settings): 20 s (24 atoms, 12 k-points) and 27 s (12 atoms, 3×3×3 k-mesh) on 4 vCPUs (AMD EPYC).", "r²SCAN+U relaxation (12 atoms, 4×4×4 k-mesh, spin-polarised, 6 steps): 13 s on 16 vCPUs (AMD EPYC).", "r²SCAN+U single point with band energies, 2 runs (24 atoms, 147 k-points, spin-polarised): 29 s (bands at 22 k-points) and 40 s (bands at 77 k-points) on 16 vCPUs (AMD EPYC).", "Together these used 53 vCPU-minutes."]}}